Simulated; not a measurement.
{"material": "amorphous SiO₂/largely crystalline HfO₂ with an oxide layer of 75% U and 25% Yb", "family": "dipole layers between amorphous silica and largely crystalline hafnia", "design": {"dopant": "U", "codopant": "Yb", "share": 25}, "added_cations_1e14_per_cm2": {"U": 5.44, "Yb": 1.81}, "method": "Learned potentials made this structure. NEP89 quenched the two films, and PET-MAD relaxed them, and then, with every mass set to 25 u, melted the middle of the stack at 5000 K, held it at 3200 K for 4.5 ps, cooled it to 1400 K in 9 ps and then to 100 K, and relaxed it. r²SCAN in VASP at 420 eV (PAW, Γ point, dipole correction) then relaxed it for up to 12 steps, towards 0.12 eV/Å. Atoms tagged 0 stayed where the potentials put them, and those tagged 2 moved as one body. A threshold shift is the vacuum step of a blank, which is the same stack with a layer of HfO₂, less this stack's. The learned potential is poor for open 4f shells, so it melted Lu in place of Yb, and only the DFT relaxation tells the two apart. There Yb is trivalent, with its 4f electrons held in the core, so their levels are left out of the gap. Our DFT code has no PAW file of Eu, Gd or Yb with 4f in the core, so VASP calculated these cells. The undoped ones are our DFT code's.", "check_against_measurements": "This method missed its check: for six elements, differences between mean shifts were 0.32 V off, where 0.25 was allowed and predicting no change gives 0.44. That supports a large change's direction, and not its size. The other quantities are unchecked. No measured shift was compared for U. No measured shift was compared for Yb.", "limits": "There is no silicon channel, gate metal or fixed charge, and the layer was put at the interface by hand. The potentials have no explicit long-range electrostatics. PET-MAD's energies favour large dipoles more than r²SCAN's do, so it probably exaggerates differences between layers. The slab's free faces can set its gap. The melt's height is fixed by an assumed volume for each oxide, which the added thickness mostly repeats.", "note": "This is one small glass. Its step scatters from glass to glass by 0.6 to 1.2 V, depending on the layer, so only the mean of many is a prediction. A state's shares are of its weight inside VASP's PAW spheres, and another division would give other shares.", "zero_of_the_shifts": "The blank only adds HfO₂ to HfO₂, which should shift nothing, yet its vacuum step lies 0.26 ± 0.05 V from that of the stack with no layer, for an unknown cause. So the zero of these shifts is unsure by about that much, and those from the blank were mostly more negative than the measured ones. This layer's mean shift is negative from the blank and positive from the stack with no layer, so the calculation doesn't show which way it moves a threshold.", "threshold_shift_of_all_cells_V": {"mean": -0.079, "standard_error": 0.065, "cells": 127, "mean_from_the_stack_with_no_layer": 0.186}, "r2SCAN": {"vacuum_step_hafnia_less_silica_eV": -1.596, "slab_gap_eV": 0.88, "highest_filled_state_shares": {"O": 0.96, "Si": 0.02, "Hf": 0.0, "Yb": 0.02, "U": 0.0}, "lowest_empty_state_shares": {"O": 0.03, "Si": 0.0, "Hf": 0.0, "Yb": 0.0, "U": 0.96}, "threshold_shift_V": 0.829, "largest_force_left_eV_per_angstrom": 0.874, "dopants": {"U": {"effective_coordination_number": 4.84, "oxygen_bond_angstrom": 2.043, "share_of_its_oxygens_on_Si": 0.19, "share_of_its_oxygens_on_Hf": 0.48}, "Yb": {"effective_coordination_number": 4.94, "oxygen_bond_angstrom": 2.182, "share_of_its_oxygens_on_Si": 0.78, "share_of_its_oxygens_on_Hf": 0.11}}, "Si_O_Si_bridges": 42, "oxygens_on_one_Si": 12, "O_O_bonds": 0}, "structure_from_the_learned_potentials": {"cell_angstrom": [10.5, 10.5, 30.0], "elements": "O Si Si O O Si Si O O Si O O O O O O Si Si O O O O O Si O O O O O Si O O Si Si Si O O O O O Si O Si O O Si O Si O O O O O O Si Si Si O Si O Si O O O O O Si Si Si O O O O O Hf O O O O O Hf O Hf O Hf O O O O Hf O O O O O Hf O Hf Hf O Hf O O Hf Hf O O O O Hf O O Hf O O Hf Hf O Hf Hf O Hf Hf O O O Hf O O O O Hf O Hf O O Hf Hf O O O O O O O O O O O Yb O O O O O U O U O O O O O O U O O U O Yb U U O", "tags": "10001001011011011111001100001111101001110010110010011001110010110010011122221221212122121122222112222121121211221221121211111121211221122211111111111111111111111111111111111", "positions_angstrom": [[2.823, 8.661, 15.731], [0.858, 0.258, 6.426], [0.683, 7.931, 6.078], [0.767, 7.976, 7.708], [7.96, 1.756, 12.457], [5.648, 7.048, 6.333], [1.409, 3.101, 6.491], [2.647, 2.098, 12.588], [6.904, 7.275, 5.28], [3.921, 2.795, 11.824], [9.373, 8.925, 12.528], [8.52, 2.298, 7.954], [5.326, 2.064, 12.161], [6.504, 10.223, 11.814], [2.857, 6.079, 7.798], [3.648, 2.595, 10.213], [1.898, 7.774, 14.769], [6.635, 1.299, 11.634], [2.428, 8.011, 13.162], [1.724, 9.597, 10.082], [10.346, 3.455, 6.233], [1.143, 9.414, 5.544], [8.095, 3.097, 15.391], [8.523, 7.646, 12.119], [4.306, 6.373, 5.677], [8.108, 4.556, 6.732], [7.948, 8.412, 7.365], [8.141, 2.042, 5.48], [7.198, 7.813, 11.21], [7.821, 2.717, 9.355], [0.268, 5.821, 8.89], [7.687, 6.02, 16.636], [4.068, 8.478, 12.996], [8.178, 8.204, 5.744], [6.098, 8.953, 10.917], [1.36, 10.481, 7.949], [1.685, 6.778, 5.55], [1.142, 2.064, 10.446], [6.223, 9.34, 9.348], [8.326, 8.53, 16.666], [8.206, 0.493, 6.034], [6.148, 6.028, 7.481], [8.998, 2.945, 12.057], [6.993, 0.261, 7.129], [6.091, 6.36, 19.425], [1.184, 1.639, 12.016], [1.627, 2.932, 8.078], [8.802, 3.104, 6.557], [10.0, 8.452, 9.578], [5.395, 8.51, 7.062], [6.852, 3.969, 8.983], [10.441, 2.542, 12.664], [2.011, 7.098, 10.29], [9.749, 0.4, 6.548], [2.838, 5.842, 6.204], [2.162, 3.001, 9.608], [9.655, 6.786, 9.555], [9.396, 5.292, 14.807], [6.639, 9.308, 7.797], [1.596, 1.596, 5.858], [8.007, 5.271, 13.841], [2.412, 4.269, 5.918], [4.635, 8.49, 11.463], [6.9, 1.594, 10.048], [9.667, 7.594, 5.555], [8.064, 9.692, 5.039], [1.901, 5.966, 9.201], [0.899, 9.18, 8.799], [7.376, 5.182, 8.049], [8.287, 6.204, 8.926], [8.419, 4.336, 12.622], [2.209, 4.565, 9.946], [4.712, 6.5, 23.15], [4.382, 8.249, 24.96], [3.234, 10.0, 24.534], [7.191, 4.75, 24.914], [8.658, 4.712, 21.141], [9.635, 8.253, 24.958], [7.234, 10.003, 22.955], [3.376, 8.187, 21.059], [0.57, 1.25, 23.428], [0.833, 9.956, 19.34], [5.827, 4.749, 23.436], [6.19, 10.251, 19.142], [3.237, 3.0, 24.532], [1.939, 4.755, 24.91], [8.615, 1.366, 20.712], [7.24, 6.494, 22.953], [3.864, 3.515, 15.09], [7.411, 10.061, 20.801], [4.71, 3.0, 23.141], [4.708, 10.003, 23.15], [9.961, 6.504, 23.145], [1.937, 1.25, 24.9], [9.634, 4.755, 24.961], [2.284, 9.964, 20.782], [3.414, 4.688, 20.895], [8.49, 6.5, 24.538], [5.825, 1.252, 23.439], [9.632, 1.246, 24.956], [8.488, 3.001, 24.543], [6.079, 8.344, 21.165], [1.984, 3.004, 22.948], [2.133, 2.96, 20.734], [4.852, 8.187, 19.492], [7.24, 3.001, 22.956], [0.895, 4.706, 21.306], [9.96, 3.004, 23.152], [3.345, 3.165, 18.885], [10.13, 1.102, 19.449], [9.954, 10.0, 23.14], [7.193, 8.25, 24.906], [10.066, 4.842, 19.681], [1.984, 9.997, 22.947], [1.989, 6.5, 22.948], [7.234, 2.966, 20.913], [7.506, 6.45, 20.856], [4.379, 1.255, 24.96], [3.174, 0.081, 15.376], [3.236, 6.499, 24.536], [3.627, 9.784, 19.18], [4.526, 1.134, 18.867], [2.31, 6.469, 20.844], [5.924, 4.303, 17.61], [0.844, 8.263, 21.295], [0.876, 1.225, 21.27], [0.575, 4.754, 23.433], [3.327, 1.281, 20.608], [1.941, 8.252, 24.905], [1.82, 6.21, 15.166], [1.35, 0.524, 15.113], [8.488, 9.999, 24.536], [7.19, 1.254, 24.915], [10.082, 8.193, 19.676], [8.867, 6.533, 19.32], [4.381, 4.746, 24.955], [0.574, 8.254, 23.43], [5.822, 8.251, 23.436], [0.153, 7.704, 17.479], [6.209, 1.186, 21.426], [6.118, 4.711, 21.311], [8.604, 8.3, 21.093], [0.541, 2.972, 19.396], [9.975, 4.783, 17.452], [8.968, 3.116, 10.437], [9.181, 1.552, 17.681], [8.192, 3.626, 19.025], [6.643, 1.532, 17.213], [3.949, 0.889, 17.007], [0.918, 8.477, 11.547], [4.61, 6.064, 16.095], [3.614, 6.518, 19.12], [6.518, 5.096, 14.4], [0.314, 8.21, 14.757], [8.433, 0.283, 15.393], [4.209, 5.163, 14.4], [5.704, 8.224, 17.596], [7.631, 10.356, 17.11], [9.56, 6.696, 11.223], [0.854, 6.447, 19.498], [4.727, 7.148, 13.722], [4.109, 9.926, 13.673], [5.733, 2.75, 19.565], [4.049, 4.308, 12.448], [10.117, 6.463, 16.232], [6.156, 9.042, 15.232], [0.832, 0.125, 12.392], [8.001, 3.406, 17.144], [8.038, 6.871, 13.469], [10.138, 10.255, 14.189], [4.767, 4.664, 19.176], [6.464, 7.366, 15.936], [8.797, 9.848, 19.098]]}, "structure_after_r2SCAN": {"cell_angstrom": [10.5, 10.5, 30.0], "elements": "O Si Si O O Si Si O O Si O O O O O O Si Si O O O O O Si O O O O O Si O O Si Si Si O O O O O Si O Si O O Si O Si O O O O O O Si Si Si O Si O Si O O O O O Si Si Si O O O O O Hf O O O O O Hf O Hf O Hf O O O O Hf O O O O O Hf O Hf Hf O Hf O O Hf Hf O O O O Hf O O Hf O O Hf Hf O Hf Hf O Hf Hf O O O Hf O O O O Hf O Hf O O Hf Hf O O O O O O O O O O O Yb O O O O O U O U O O O O O O U O O U O Yb U U O", "tags": "10001001011011011111001100001111101001110010110010011001110010110010011122221221212122121122222112222121121211221221121211111121211221122211111111111111111111111111111111111", "positions_angstrom": [[3.185, 8.028, 15.906], [0.858, 0.258, 6.426], [0.683, 7.931, 6.078], [0.767, 7.976, 7.708], [8.013, 1.681, 12.431], [5.648, 7.048, 6.333], [1.409, 3.101, 6.491], [2.714, 2.081, 12.542], [6.904, 7.275, 5.28], [4.0, 2.688, 11.753], [9.708, 8.647, 12.668], [8.52, 2.298, 7.954], [5.363, 1.913, 12.138], [6.606, 10.147, 11.808], [2.857, 6.079, 7.798], [3.709, 2.503, 10.15], [2.223, 7.289, 14.838], [6.704, 1.218, 11.608], [2.666, 7.88, 13.27], [1.802, 9.523, 10.055], [10.346, 3.455, 6.233], [1.143, 9.414, 5.544], [8.439, 2.726, 15.557], [8.732, 7.506, 12.135], [4.306, 6.373, 5.677], [8.108, 4.556, 6.732], [7.948, 8.412, 7.365], [8.141, 2.042, 5.48], [7.445, 7.815, 11.217], [7.825, 2.71, 9.35], [0.362, 5.801, 8.896], [8.095, 5.244, 16.951], [4.325, 8.22, 13.122], [8.178, 8.204, 5.744], [6.25, 8.855, 10.935], [1.36, 10.481, 7.949], [1.685, 6.778, 5.55], [1.217, 1.9, 10.422], [6.272, 9.249, 9.368], [8.646, 7.635, 16.623], [8.206, 0.493, 6.034], [6.148, 6.028, 7.481], [9.084, 2.826, 12.025], [6.993, 0.261, 7.129], [6.508, 5.526, 19.846], [1.274, 1.515, 12.013], [1.627, 2.932, 8.078], [8.802, 3.104, 6.557], [10.069, 8.4, 9.634], [5.395, 8.51, 7.062], [6.852, 3.969, 8.983], [10.527, 2.426, 12.612], [2.191, 6.976, 10.34], [9.749, 0.4, 6.548], [2.838, 5.842, 6.204], [2.195, 2.905, 9.592], [9.717, 6.737, 9.541], [9.565, 5.155, 14.838], [6.639, 9.308, 7.797], [1.596, 1.596, 5.858], [8.216, 5.158, 13.857], [2.412, 4.269, 5.918], [4.841, 8.314, 11.583], [6.929, 1.556, 10.03], [9.667, 7.594, 5.555], [8.064, 9.692, 5.039], [1.987, 5.88, 9.223], [0.899, 9.18, 8.799], [7.376, 5.182, 8.049], [8.345, 6.174, 8.903], [8.529, 4.193, 12.655], [2.239, 4.464, 9.974], [5.238, 5.642, 23.382], [4.908, 7.391, 25.193], [3.759, 9.142, 24.767], [7.716, 3.892, 25.147], [9.168, 3.89, 21.366], [10.161, 7.394, 25.19], [7.759, 9.145, 23.188], [3.815, 7.306, 21.383], [1.095, 0.392, 23.661], [1.352, 9.123, 19.616], [6.352, 3.891, 23.669], [6.846, 9.699, 19.205], [3.762, 2.141, 24.765], [2.464, 3.897, 25.143], [9.125, 0.525, 20.954], [7.765, 5.636, 23.186], [4.231, 3.198, 14.971], [7.912, 9.241, 21.01], [5.235, 2.142, 23.374], [5.234, 9.144, 23.383], [10.486, 5.645, 23.378], [2.463, 0.392, 25.133], [10.16, 3.897, 25.194], [2.783, 9.125, 21.073], [3.873, 3.832, 21.242], [9.015, 5.642, 24.77], [6.35, 0.394, 23.672], [10.158, 0.388, 25.189], [9.014, 2.143, 24.776], [6.573, 7.592, 21.399], [2.51, 2.146, 23.181], [2.558, 2.111, 21.001], [5.233, 7.236, 19.904], [7.765, 2.142, 23.189], [1.36, 3.867, 21.515], [10.486, 2.146, 23.385], [3.808, 2.3, 19.257], [10.616, 0.251, 19.684], [10.48, 9.142, 23.372], [7.719, 7.391, 25.139], [10.521, 4.011, 19.849], [2.51, 9.139, 23.18], [2.514, 5.641, 23.181], [7.78, 2.113, 21.143], [8.036, 5.621, 21.12], [4.904, 0.396, 25.193], [3.622, -0.553, 15.746], [3.762, 5.641, 24.768], [4.253, 8.97, 19.585], [4.977, 0.365, 19.244], [2.7, 5.61, 21.106], [6.235, 3.66, 17.897], [1.333, 7.39, 21.536], [1.334, 0.383, 21.503], [1.101, 3.896, 23.666], [3.779, 0.449, 20.966], [2.467, 7.394, 25.138], [2.415, 5.699, 14.868], [1.827, -0.084, 15.411], [9.013, 9.141, 24.769], [7.716, 0.396, 25.148], [10.567, 7.37, 19.921], [9.316, 5.722, 19.554], [4.906, 3.888, 25.188], [1.099, 7.395, 23.662], [6.348, 7.393, 23.669], [0.424, 7.086, 17.828], [6.712, 0.33, 21.629], [6.612, 3.807, 21.546], [9.085, 7.47, 21.336], [0.98, 2.134, 19.62], [10.357, 4.147, 17.603], [9.005, 3.067, 10.418], [9.516, 0.75, 17.99], [8.624, 2.906, 19.25], [7.085, 1.048, 17.232], [4.319, 0.176, 17.429], [1.176, 8.342, 11.546], [4.989, 5.702, 16.263], [4.026, 5.626, 19.451], [6.796, 4.948, 14.609], [0.658, 7.675, 15.012], [8.945, -0.385, 15.7], [4.473, 4.873, 14.336], [6.159, 7.299, 18.08], [8.038, 9.791, 17.366], [9.684, 6.537, 11.197], [1.298, 5.609, 19.705], [4.959, 6.832, 13.785], [4.57, 9.529, 14.005], [6.256, 1.946, 19.795], [4.233, 4.208, 12.364], [10.104, 5.976, 16.572], [6.532, 8.753, 16.077], [1.052, 0.005, 12.521], [8.279, 2.886, 17.33], [8.144, 6.711, 13.425], [10.627, 9.766, 14.38], [5.224, 3.812, 19.605], [6.665, 6.746, 16.289], [9.305, 9.0, 19.32]]}, "run_times": ["melt and quench of 2 cells with the learned potential PET-MAD, 64 runs (173 atoms): 2,969 to 5,810 s each on 4 vCPUs (AMD EPYC, Intel Xeon).", "r²SCAN relaxation in VASP, 127 runs (173 atoms): 1,730 to 6,597 s each on 16 vCPUs (AMD EPYC, Intel Xeon).", "HSE06 single point in VASP, 4 runs (173 atoms): 1,782 to 3,195 s each on 16 vCPUs (AMD EPYC, Intel Xeon).", "r²SCAN relaxation in VASP, with no result as it passed its time limit: 24,004 s on 16 vCPUs (Intel Xeon)."]}